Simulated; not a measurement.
{"formula": "Ni12SiAs3", "space_group": "P4/mmm", "property": "magnetic ground state among collinear orders", "method": {"name": "r²SCAN", "program": "dft", "known_error": "On metals of V to Ni other than oxides and halides in our tests, it told rightly whether a magnet has a net moment or is an antiferromagnet in 82 of 96, made strong magnets' net moments 14% too large on average, and gave moments to 13 of 22 that have no magnetic order. Its competing phases and elements may have used any of our builds. Put on one zero, their energies agreed within 0.13 meV per atom in nine of ten, but about one magnetic run in fifty ended in another state."}, "notes": ["The moments are spins alone, and a site's is that within a sphere whose radius is about 0.4 of its atom's shortest bond.", "A label such as Ni2 counts that element's sites, in the structure's order.", "The polarisation is averaged over about 0.1 eV.", "Moments that are too large can reverse the polarisation's sign, as they do in iron.", "In our tests r²SCAN made most magnetic metals' net moments too large, a few by over half. A weak moment can be several times too large, and even a large one may not be real."], "caution": "Some of these results are doubtful; see the notes after them.", "values": {"magnetic_order": "ferromagnetic", "kind_of_order_is_decided_in_this_method": false, "net_moment_μB_per_formula_unit": 0.9, "magnetisation_T": 0.059, "site_moments_μB": {"Ni2": 0.04, "Ni3": 0.03, "Ni5": 0.19}, "spin_polarisation_at_fermi_level_percent": 16, "list_of_orders": [{"order": "parallel spins", "energy_meV_per_magnetic_atom": 0}, {"order": "no moments", "energy_meV_per_magnetic_atom": 0.3}]}, "structure": {"cell": {"a": 3.527, "c": 14.153}, "sites": [["Ni", "1a", 0, 0, 0], ["Ni", "1b", 0, 0, 0.5], ["Ni", "2g", 0, 0, 0.2471], ["Ni", "4i", 0, 0.5, 0.1196], ["Ni", "4i", 0, 0.5, 0.3732], ["Si", "1c", 0.5, 0.5, 0], ["As", "1d", 0.5, 0.5, 0.5], ["As", "2h", 0.5, 0.5, 0.2463]], "relaxed_in": "r²SCAN", "starting_structure": "a calculated one from the Alexandria database"}, "ground_state": {"method": "r²SCAN", "program": "dft", "energy_above_hull_meV_per_atom": 58}, "notes_on_the_results": {"notes": ["By their coarse meshes of k-points, the list's energies can be several meV off.", "The magnetic order is undecided, since the lowest states are too close to rank with confidence. One of them has no moments, and the values are for another. DFT often gives a metal weak moments that the real one lacks, so this one's may not be real.", "No state is clearly lower than this one, of those found from 14 collinear starts. The list's distances and energies, per magnetic atom, are from rougher runs with fewer k-points, on the structure relaxed from parallel spins. With the full k-points, and relaxed only where that promised a gain, the best other state lies 0.9 meV per magnetic atom higher. One rougher run, whose opposed spins are slight within the atomic spheres, ended 0.1 meV per magnetic atom below parallel spins, and isn't counted among the other states. The atoms that count as magnetic here are 1/3 of the Ni."]}}